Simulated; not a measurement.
{"formula": "Mn5(HAsO4)2(AsO4)2·4H2O", "space_group": "C2/c", "property": "band gap", "method": {"name": "HSE06, without phonons or spin–orbit coupling", "program": "dft", "known_error": "In our tests on eight chalcogenides of divalent manganese, HSE06 missed the measured gap by 0.3 eV on average, and was about 1 eV too narrow in the one oxide."}, "notes": ["The least direct gap is taken within one spin.", "Excitations within a partly filled d shell can absorb light far below this gap.", "Coordinates of k are in the reciprocal axes of the conventional cell.", "The remaining notes are on the crystal's structure and ground state.", "r²SCAN+U can choose the wrong magnetic order, or give one to a crystal that really has none."], "caution": "The crystal's structure or ground state is in some doubt; see the notes after the results.", "structure": {"cell": {"a": 18.051, "b": 9.311, "c": 9.824, "beta": 96.2}, "sites": [["Mn", "4e", 0, 0.1035, 0.25], ["Mn", "8f", 0.174, 0.0296, 0.862], ["Mn", "8f", 0.1842, 0.4145, 0.8139], ["H", "8f", 0.0201, 0.2928, 0.0155], ["H", "8f", 0.0374, 0.4518, 0.8567], ["H", "8f", 0.0658, 0.4113, 0.2757], ["H", "8f", 0.2075, 0.3721, 0.525], ["H", "8f", 0.2339, 0.1499, 0.5829], ["As", "8f", 0.0838, 0.1835, 0.5876], ["As", "8f", 0.1595, 0.2614, 0.1251], ["O", "8f", 0.0107, 0.3038, 0.5765], ["O", "8f", 0.0685, 0.2712, 0.1569], ["O", "8f", 0.076, 0.0649, 0.713], ["O", "8f", 0.08, 0.4876, 0.3428], ["O", "8f", 0.0841, 0.1043, 0.4337], ["O", "8f", 0.1639, 0.2381, 0.9541], ["O", "8f", 0.1629, 0.2753, 0.6344], ["O", "8f", 0.2017, 0.1213, 0.2102], ["O", "8f", 0.2061, 0.4114, 0.177], ["O", "8f", 0.2435, 0.4227, 0.4721]], "relaxed_in": "r²SCAN+U (U = 1.7 eV on Mn)", "starting_structure": "a calculated one from the Materials Project"}, "values": {"band_gap_eV": 3.74, "gap_type": "indirect, but nearly direct", "valence_top_at": "zone-boundary point k = (1, 0, 0)", "conduction_bottom_at": "Γ", "least_direct_gap_eV": 3.76, "least_direct_gap_at": "Γ", "sizes_of_the_largest_moments_within_atomic_spheres_μB": {"Mn": 4.27}}, "ground_state": {"method": "r²SCAN+U", "program": "dft", "energy_above_hull_meV_per_atom": 0, "band_gap_eV": 2.64, "magnetic_order": "ferrimagnetic"}, "notes_on_the_results": {"notes": ["Both edges belong to the majority spin.", "The remaining notes are on the crystal's structure and ground state.", "In rougher runs, whose k-points may differ, another magnetic order lies only 1.9 meV per Mn above the one that is given, and has a gap in r²SCAN+U that is about 0.4 eV narrower."]}, "run_times": {"this_property": ["HSE06 single point with band energies (78 atoms, 6 k-points, bands at 5 k-points, spin-polarised): 60 s on 32 vCPUs (AMD EPYC)."]}}